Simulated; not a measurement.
{"formula": "La3CF5", "space_group": "C2/c", "property": "relaxed structure and formation energy", "method": {"name": "r²SCAN", "program": "dft", "known_error": "On oxides and halides in our tests, it missed measured formation enthalpies by 0.07 eV per atom and volumes by 1% on average. Its competing phases and elements may have used any of our builds. Put on one zero, their energies agreed within 0.13 meV per atom in nine of ten, but about one magnetic run in fifty ended in another state."}, "notes": ["A learned potential took the relaxation's first steps, and DFT finished it. No distortion of lower symmetry was looked for, except any that an order of spins or orbitals brings, so the crystal may be unstable against one.", "The hull is built from a list of measured and predicted phases of these elements, in the same method. Most of those were relaxed by a learned potential and then loosely by DFT, which in a few left the potential's cell as it was.", "A label such as La1 counts that element's sites, in the structure's order.", "The formation energy is relative to double hcp La, graphite and F₂ molecules.", "Our list of phases has no other structure of this formula, so none was compared.", "The gap of a halide in r²SCAN is typically 25 to 35% too narrow, by our tests."], "structure": {"cell": {"a": 11.84, "b": 8.364, "c": 13.842, "beta": 115.41}, "sites": [["La", "8f", 0.0735, 0.1123, 0.4269], ["La", "8f", 0.0742, 0.3593, 0.9186], ["La", "8f", 0.2325, 0.1246, 0.7334], ["C", "8f", 0.0411, 0.1339, 0.5867], ["F", "8f", 0.0455, 0.3908, 0.0902], ["F", "8f", 0.1299, 0.3847, 0.7617], ["F", "8f", 0.1348, 0.1366, 0.2553], ["F", "8f", 0.2045, 0.3795, 0.4203], ["F", "8f", 0.2205, 0.1326, 0.915]], "relaxed_in": "r²SCAN", "before_relaxation": {"source": "a guess, made by putting other elements into another crystal's structure, and relaxing or resizing it with learned potentials", "space_group": "C2/c", "cell": {"a": 11.869, "b": 8.383, "c": 13.858, "beta": 115.16}, "sites": [["La", "8f", 0.0735, 0.113, 0.4278], ["La", "8f", 0.0737, 0.3586, 0.9189], ["La", "8f", 0.2327, 0.1254, 0.7325], ["C", "8f", 0.0414, 0.1341, 0.5882], ["F", "8f", 0.0453, 0.3916, 0.0915], ["F", "8f", 0.1318, 0.3873, 0.7646], ["F", "8f", 0.1361, 0.1383, 0.2581], ["F", "8f", 0.2056, 0.3805, 0.424], ["F", "8f", 0.223, 0.1351, 0.9144]]}}, "values": {"formation_energy_eV_per_atom": -3.432, "energy_above_hull_meV_per_atom": 0, "cohesive_energy_eV_per_atom": 6.08, "band_gap_eV": 2.45, "gap_is_direct": true, "least_direct_gap_eV": 2.45, "density_g_per_cm3": 5.62, "volume_Å3_per_atom": 17.2, "magnetic_order": "none", "dimensions_of_bonding": 3, "is_polar": false, "nearest_neighbours_Å": {"La–C": 2.31, "La–F": 2.5}, "neighbours": {"La1": "2 C at 2.41 and 2.43 Å and 6 F at 2.57 to 2.77 Å [LaC₂F₆ cube]", "La2 and La3": "1 C at 2.31 Å and 7 F at 2.50 to 2.72 Å [LaCF₇ cube]", "C": "4 La (2 at 2.31, 1 at 2.41 and 1 at 2.43 Å)", "F1, F3, F4 and F5": "4 La at 2.50 to 2.77 Å", "F2": "4 La at 2.53 to 2.63 Å"}, "shortest_distances_of_other_pairs_Å": {"La–La": 3.7}, "lowest_mixture_of_other_formulas": [{"formula": "LaF3", "space_group": "P-3c1", "share_of_atoms": 0.593, "formation_energy_eV_per_atom": -4.508, "structure_is_from": "the Materials Project"}, {"formula": "La2CF", "space_group": "R-3m", "share_of_atoms": 0.296, "formation_energy_eV_per_atom": -1.673, "structure_is_by_analogy": true}, {"formula": "LaCF", "space_group": "C2/m", "share_of_atoms": 0.111, "formation_energy_eV_per_atom": -2.221, "structure_is_from": "OQMD"}], "energy_above_that_mixture_meV_per_atom": -19}, "notes_on_the_results": {"notes": ["Through its 2 C and 6 F, La1 shares edges with 12 La. Through their 1 C and 7 F, La2 and La3 each share edges with 12 La.", "The relaxed crystal is itself among the listed phases, one built by analogy with a form of Pr₃CCl₅.", "No moments survive from a start with parallel spins.", "The band gap is direct, at Γ."]}, "run_times": {"relaxation_and_ground_state": ["The learned potential PET-MAD, first guess at the structure, which DFT may not use (36 atoms): 17 s on 4 vCPUs (AMD EPYC).", "r²SCAN single point, 2 runs (36 atoms): 18 s (24 k-points, spin-polarised) and 23 s (75 k-points) on 16 vCPUs (AMD EPYC).", "r²SCAN relaxation (36 atoms, 24 k-points, 6 steps): 23 s on 16 vCPUs (AMD EPYC).", "r²SCAN single point with band energies, 2 runs (36 atoms, 24 k-points): 11 s (bands at 5 k-points) and 27 s (bands at 51 k-points) on 16 vCPUs (AMD EPYC).", "Together these used 28 vCPU-minutes."]}}